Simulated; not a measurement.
{"formula": "CuTa2Se5", "space_group": "Cmcm", "property": "Bader charges", "method": {"name": "r²SCAN+rVV10, with Bader's analysis of the density", "program": "our DFT code", "known_error": "In our tests on over 100 crystals, our DFT code's and VASP's mean charges of an element differed by 0.01 e in the median, and by about 0.3 e at most, in perchlorates, where our DFT code's match a calculation with all the electrons."}, "notes": ["Sites are numbered by element in the order of the structure's list, and are given only where an element's atoms differ by 0.05 e or more.", "A Bader charge is not an oxidation state: in a salt it's usually smaller, and in an alloy it also counts how the atoms share the space.", "Our own script averages the atoms' charges, and gives any maximum of the density on a bond between two like atoms of a non-metal or metalloid to those atoms.", "Electrons between the atoms, as in an electride, count as an atom's unless the density has a maximum there.", "The values leave out spin–orbit coupling."], "values": {"mean_charges_e": {"Cu": 0.25, "Ta": 1.8, "Se": -0.77}, "charges_of_unlike_sites_e": {"Se1": -0.73, "Se2": -0.7, "Se3": -0.86}, "mean_basin_volumes_Å3": {"Cu": 12.4, "Ta": 13.3, "Se": 28.2}}, "structure": {"cell": {"a": 3.523, "b": 13.111, "c": 15.628}, "sites": [["Cu", "4c", 0, 0.1909, 0.25], ["Ta", "8f", 0, 0.2829, 0.6028], ["Se", "4c", 0, 0.8166, 0.25], ["Se", "8f", 0, 0.0791, 0.1327], ["Se", "8f", 0, 0.3526, 0.0544]], "relaxed_in": "r²SCAN+rVV10", "starting_structure": "a calculated one from the Open Quantum Materials Database"}, "ground_state": {"method": "r²SCAN+rVV10", "program": "our DFT code", "energy_above_hull_meV_per_atom": 55, "magnetic_order": "none"}, "run_times": {"this_property": ["Our DFT code, r²SCAN+rVV10 single point with Bader charges (16 atoms, 324 k-points): 39 s on 16 vCPUs (Intel Xeon)."]}}